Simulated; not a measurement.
{"formula": "Y12Co5Sn", "space_group": "Immm", "property": "altermagnetism and spin splitting", "method": {"name": "r²SCAN", "program": "dft", "known_error": "Its classing of a given order agreed with a second analysis for all 137 antiferromagnets in our tests, so it is as sure as the calculated order and structure."}, "notes": ["The values leave out spin–orbit coupling.", "The remaining notes are on the crystal's structure and ground state.", "r²SCAN can give a metal moments that are too large, or that the real one lacks, and can choose the wrong order."], "values": {"is_altermagnet": false, "largest_spin_moment_within_a_sphere_μB": 1.51}, "structure": {"cell": {"a": 9.458, "b": 9.548, "c": 9.903}, "sites": [["Y", "8l", 0, 0.1966, 0.2126], ["Y", "8m", 0.304, 0, 0.3144], ["Y", "8n", 0.2892, 0.1835, 0], ["Co", "2a", 0, 0, 0], ["Co", "4g", 0, 0.3822, 0], ["Co", "4j", 0.5, 0, 0.1092], ["Sn", "2c", 0.5, 0.5, 0]], "relaxed_in": "r²SCAN", "starting_structure": "a calculated one from the Alexandria database"}, "ground_state": {"method": "r²SCAN", "program": "dft", "energy_above_hull_meV_per_atom": 0, "magnetic_order": "antiferromagnetic"}, "notes_on_the_results": {"notes": ["In the calculated order, spins are parallel out to 4.03 Å, and opposed in all of the Co1–Co3 pairs at 4.85 Å and in none of the Co1–Co2 pairs at 5.90 Å. An element's sites are numbered as they come in the structure. The real crystal's pattern can be another.", "It isn't an altermagnet, since a translation takes one spin's atoms to the other's, which makes the two spins' bands the same at every k-point. None of the orders that were searched is one."]}}